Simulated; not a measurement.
{"formula": "NaLi8NSe3", "space_group": "Pm-3m", "property": "relaxed structure and formation energy", "method": {"name": "r²SCAN", "program": "dft", "known_error": "On compounds other than oxides and halides in our tests, it missed measured formation enthalpies by 0.06 eV per atom and volumes by 1.6% on average. Its competing phases and elements may have used any of our builds. Put on one zero, their energies agreed within 0.13 meV per atom in nine of ten, but about one magnetic run in fifty ended in another state."}, "notes": ["A learned potential took the relaxation's first steps, and DFT finished it. No distortion of lower symmetry was looked for, except any that an order of spins or orbitals brings, so the crystal may be unstable against one.", "The hull is built from a list of measured and predicted phases of these elements, in the same method. Most of those were relaxed by a learned potential and then loosely by DFT, which in a few left the potential's cell as it was.", "The formation energy is relative to bcc Na, bcc Li, N₂ molecules and trigonal Se.", "Our list of phases has no other structure of this formula, so none was compared.", "The gap in r²SCAN is typically 20 to 30% too narrow, by our tests."], "values": {"formation_energy_eV_per_atom": -1.096, "energy_above_hull_meV_per_atom": 16, "cohesive_energy_eV_per_atom": 3.1, "band_gap_eV": 2.76, "gap_is_direct": true, "least_direct_gap_eV": 2.76, "density_g_per_cm3": 2.81, "volume_Å3_per_atom": 14.98, "magnetic_order": "none", "dimensions_of_bonding": 3, "is_polar": false, "nearest_neighbours_Å": {"Li–N": 2.11, "Li–Se": 2.67, "Na–Se": 2.9}, "neighbours": {"Na": "6 Se at 2.90 Å and 8 Li at 2.91 Å [NaSe₆ octahedron]", "Li": "1 N at 2.11 Å, 3 Li at 2.44 Å and 3 Se at 2.67 Å [LiNSe₃ tetrahedron, angles 100 to 118°]", "N": "8 Li at 2.11 Å [NLi₈ cube]", "Se": "8 Li at 2.67 Å and 2 Na at 2.90 Å"}, "lowest_mixture_of_other_formulas": [{"formula": "Li8N2Se", "space_group": "I4_1md", "share_of_atoms": 0.423, "formation_energy_eV_per_atom": -0.717, "structure_is_from": "the Materials Project"}, {"formula": "Li2Se", "space_group": "Fm-3m", "share_of_atoms": 0.346, "formation_energy_eV_per_atom": -1.429, "structure_is_from": "the Materials Project"}, {"formula": "NaLiSe", "space_group": "Pnma", "share_of_atoms": 0.231, "formation_energy_eV_per_atom": -1.359, "structure_is_from": "the Materials Project"}], "energy_above_that_mixture_meV_per_atom": 16}, "structure": {"cell": {"a": 5.796}, "sites": [["Na", "1a", 0, 0, 0], ["Li", "8g", 0.2898, 0.2898, 0.2898], ["N", "1b", 0.5, 0.5, 0.5], ["Se", "3d", 0.5, 0, 0]], "relaxed_in": "r²SCAN", "before_relaxation": {"source": "a calculated one, made by putting other elements into a structure from the Materials Project or the Crystallography Open Database and relaxing it with the learned potential PET-OMat", "space_group": "Pm-3m", "cell": {"a": 5.827}, "sites": [["Na", "1a", 0, 0, 0], ["Li", "8g", 0.2899, 0.2899, 0.2899], ["N", "1b", 0.5, 0.5, 0.5], ["Se", "3d", 0.5, 0, 0]]}}, "notes_on_the_results": {"notes": ["Through its 6 Se, Na shares faces with 8 Li, and corners with 6 Na (Na–Se–Na 180°) and 24 Li. Through its 1 N and 3 Se, Li shares a face with 1 Na, edges with 6 Li, and corners with 3 Na and 16 Li (Li–N/Se–Li 102 to 180°).", "No moments survive from a start with parallel spins.", "The band gap is direct, at Γ."]}, "run_times": {"relaxation_and_ground_state": ["r²SCAN single point, 2 runs (13 atoms): 7 s (54 k-points, spin-polarised) and 10 s (256 k-points) on 4 vCPUs (Intel Xeon 6975P-C).", "r²SCAN relaxation (13 atoms, 54 k-points, 4 steps): 10 s on 4 vCPUs (Intel Xeon 6975P-C).", "r²SCAN single point with band energies, 2 runs (13 atoms, 54 k-points): 3 s (bands at 2 k-points) and 8 s (bands at 19 k-points) on 4 vCPUs.", "Together these used 2.5 vCPU-minutes."]}}